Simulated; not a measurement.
{"formula": "Sr3VN3", "space_group": "P6_3/m", "property": "refractive index and optical absorption", "method": {"name": "r²SCAN by independent particles, moved to HSE06's gap, without excitons, local fields, phonons or spin–orbit coupling", "program": "dft", "known_error": "In our tests on 54 crystals with direct gaps over 1.2 eV, it missed the refractive index measured below the gap by 3% on average, while Abbe numbers were about a quarter too high, and absorption near the edge was often only half the measured."}, "notes": ["The onsets share the error of HSE06's gap. In our tests on 150 semiconductors to which it gave 1 to 4 eV, HSE06 missed the measured gap by 0.3 eV on average, and was up to about 1 eV too narrow in ionic ones.", "Coordinates of k are in the reciprocal axes of the conventional cell."], "caution": "The crystal's structure or ground state is in some doubt; see the notes after the results.", "values": {"refractive_index_at_long_wavelengths": 2.54, "electronic_permittivity": 6.47, "refractive_index_at_589_nm": 2.55, "refractive_index_at_589_nm_by_polarisation": {"across c": 2.42, "along c": 2.82}, "birefringence_at_long_wavelengths": 0.444, "birefringence_at_589_nm": 0.396, "abbe_number": null, "onset_of_direct_absorption_at_1_per_μm_eV": 1.63, "onset_above_band_gap_eV": 0.48, "onset_of_direct_absorption_at_10_per_μm_eV": 1.65, "direct_absorption_at_589_nm_per_μm": 6.3, "efficiency_of_an_ideal_solar_cell_0.5_μm_thick_by_direct_absorption_percent": 18.9}, "structure": {"cell": {"a": 7.706, "c": 5.368}, "sites": [["Sr", "6h", 0.3693, 0.0946, 0.25], ["V", "2c", "1/3", "2/3", 0.25], ["N", "6h", 0.1235, 0.7094, 0.25]], "relaxed_in": "r²SCAN", "starting_structure": "a calculated one from the Alexandria database"}, "ground_state": {"method": "r²SCAN", "program": "dft", "energy_above_hull_meV_per_atom": 70, "magnetic_order": "none"}, "notes_on_the_results": {"notes": ["Every transition is moved up by 0.69 eV, which makes the least direct gap 1.63 eV, as in HSE06. The band gap in HSE06 is 1.14 eV, and without phonons nothing is absorbed between the two.", "The transition across r²SCAN's least direct gap, at a point near k = (0.32, 0.31, 0.17), is weak: its Kane energy 2|p|²/m is 0.10 eV, as a mean over polarisations (0.15 across c and 0.00 along c). That is summed over the 2 transitions within about 0.03 eV of the lowest. The first transition at that point whose mean Kane energy is 1 eV or more lies 3.03 eV higher. But absorption is strong just above that gap, so the transition across the least direct gap doesn't describe the edge.", "Up to 9 eV, the mean ε₂, smoothed by 0.1 eV, has peaks of 4.7 at 1.8 eV, 6.2 at 2.5 eV, 3.2 at 3.6 eV and 7.3 at 5.8 eV.", "Light of 589 nm lies above the direct gap, so the index there is the real part of a complex one, which we haven't tested and which can change fast with the wavelength. The mean index doesn't rise from 656 nm to 486, where it is 2.52 and 2.40, so it has no Abbe number.", "Sunlight (AM1.5G) offers 42.7 mA/cm² above the band gap of 1.14 eV, of which a film 500 nm thick on a mirror, with no reflection at its front, absorbs 24.6 by direct transitions. With only the radiative loss of a perfect absorber with that gap, a film's efficiency would be 18.9%. With so indirect a gap a real film also absorbs with a phonon's help, as silicon does, and could be far more efficient.", "The remaining notes are on the crystal's structure and ground state.", "In r²SCAN, a gap as narrow as this crystal's is often half the real one, or less."]}, "run_times": {"this_property": ["HSE06 single point with band energies (14 atoms, 80 k-points, bands at 5 k-points): 38 s on 16 vCPUs (AMD EPYC).", "r²SCAN single point with independent-particle optics (14 atoms, 175 k-points, 152 bands, k·p interpolation between the k-points): 2.5 min on 4 vCPUs (Intel Xeon).", "r²SCAN single point with independent-particle optics (14 atoms, 175 k-points, 1 k-point for the optics, 60 empty bands): 40 s on 4 vCPUs (Intel Xeon).", "Together these used 23 vCPU-minutes."]}}